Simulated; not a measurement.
{"formula": "Rb2NiHCl6", "space_group": "C2/m", "property": "orbital make-up of the electronic states", "method": {"name": "r²SCAN+U+rVV10 (U = 2.4 eV on Ni), with Löwdin's projections of the states", "program": "our DFT code", "known_error": "In our tests on eleven compounds of Cr to Ni, VASP's U, which acts on other orbitals than our DFT code's, gave the d states 1 to 9 points more of the valence edge, in one made the lowest empty state another band's, and moved the d states' centre up by up to 0.4 eV and the anion's p down by up to 0.6 in the five where those were compared, while another choice of orbitals often changes a share by 10 to 60% of itself."}, "notes": ["Our DFT code projects the states on free atoms' orbitals, made orthogonal by Löwdin's method, and our own script averages over energy, so counts and shares are approximate.", "A shell's centre is the mean energy of the middle 80% of its filled states, over all its element's atoms, and its marks are the means around their 10% and 90% points. Its count includes its share of the bonds, so a formally empty shell has one too.", "Energies are from the valence-band top, and states are counted down to −12 eV, or −17 for Rb 4p and Cl 3p. A shell may have gaps between its marks, so its centre is a mean and needn't be a level. Weight in a distant band can pull a mark far out, and the centre too.", "The U lowers the filled states of the shell that it acts on and raises the empty ones, so these figures depend on its size.", "The shares of the highest filled and the lowest empty state are means over any states that are degenerate with them. Those within 0.3 eV can differ, since a flatter band nearby can outweigh that state.", "The rest of the states lies in shells that aren't named, such as most elements' outer s, or in no orbital, as between the atoms. Most metals' empty p shells aren't projected on, so their neighbours' counts and shares take in part of that weight.", "These states are calculated without spin–orbit coupling, which would split Rb 4p.", "The remaining notes are on the crystal's structure and ground state.", "In our tests on five chlorides and bromides, the gap in r²SCAN with a U was up to 1.5 eV too narrow.", "r²SCAN+U+rVV10 can choose the wrong magnetic order, or give one to a crystal that really has none.", "With a U, an order of the d orbitals can distort a crystal far more than it really does."], "caution": "The crystal's structure or ground state is in some doubt; see the notes after the results.", "values": {"filled_shells": {"Rb 4p": {"electrons_per_atom": 6.0, "centre_eV": -8.44, "lower_mark_eV": -8.6, "upper_mark_eV": -8.4}, "Ni 3d": {"electrons_per_atom": 8.2, "centre_eV": -3.41, "lower_mark_eV": -4.6, "upper_mark_eV": -1.2}, "H 1s": {"electrons_per_atom": 0.5, "centre_eV": -5.2, "lower_mark_eV": -5.5, "upper_mark_eV": -3.2}, "Cl 3p": {"electrons_per_atom": 5.5, "centre_eV": -1.38, "lower_mark_eV": -3.8, "upper_mark_eV": -0.2}}, "shares_within_0.3_eV_of_the_valence_band_top_percent": {"Cl 3p": 98, "Ni 3d": 2, "the rest": 1}, "shares_within_0.3_eV_of_the_conduction_band_bottom_percent": {"Cl 3p": 74, "Ni 3d": 24, "the rest": 2}, "shares_of_the_highest_filled_state_percent": {"Cl 3p": 98, "Ni 3d": 1}, "shares_of_the_lowest_empty_state_percent": {"Cl 3p": 73, "Ni 3d": 25, "the rest": 2}}, "structure": {"cell": {"a": 11.129, "b": 7.161, "c": 7.736, "beta": 130.33}, "sites": [["Rb", "4i", 0.2418, 0, 0.7144], ["Ni", "2a", 0, 0, 0], ["H", "2d", 0, 0.5, 0.5], ["Cl", "4i", 0.3174, 0, 0.3498], ["Cl", "8j", 0.0233, 0.2175, 0.8203]], "relaxed_in": "r²SCAN+U+rVV10 (U = 2.4 eV on Ni)", "starting_structure": "a calculated one from the Alexandria database"}, "ground_state": {"method": "r²SCAN+U+rVV10", "program": "our DFT code", "energy_above_hull_meV_per_atom": 78, "magnetic_order": "antiferromagnetic"}, "notes_on_the_results": {"notes": ["The highest energy at which Rb 4p holds most of the states is −8.35 eV, and the next band begins 2.75 eV above that.", "The remaining notes are on the crystal's structure and ground state.", "The crystal's relaxation began in space group I4/mmm with 10 atoms in the primitive cell, and didn't keep that symmetry.", "The electrons with a U may settle in several states, and this is the lowest that a search found in this cell."]}, "run_times": {"this_property": ["Our DFT code, r²SCAN+U+rVV10 single point with density of states (20 atoms, 48 k-points, 405-point k-mesh for the density of states, spin-polarised): 55 s on 16 vCPUs (Intel Xeon)."]}}